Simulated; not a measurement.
{"subject": "Segregation of B in place of Si to the coincidence interface of Si-terminated CoSi2(111) with two sheets of graphene", "series": ["Guests in place of Si at the coincidence interface of Si-terminated CoSi2(111) with two sheets of graphene, in which the guest changes", "B in place of Si at the interfaces of CoSi2 (fluorite), in which the other material or the faces that meet changes"], "method": "Plane-wave PAW r²SCAN+rVV10, at a cutoff of 510 eV, with no spin–orbit coupling, zero-point energy or entropy. The periodic cell has 192 sites and one guest for every 1.10 nm² of the interface, 11.3 Å from its images. Its size is fixed, and its second interface, whose atoms are held, is 13.9 Å away across the CoSi2. The learned potential PET-MAD proposed forms at the interface from 48 starts. r²SCAN+rVV10 relaxed 7 of those forms, mostly the likeliest to be lowest. The perfect crystal, in a cell of 96 sites, was searched likewise. Throughout, the perfect crystal included, the guest replaces one Si atom. It may prefer another sort of site, which isn't compared here. A guest beside a vacancy wasn't tried, and a large one may lie lower there. Nor was it tried on the sites of the C or inside that, where it may lie lower. Relaxations ran to 0.015 eV/Å, looser than the program's default, on 4 k-points with a Gaussian smearing of 0.25 eV. Each energy is a single point on 27 k-points, at a smearing of 0.15 eV, with a search for lower electronic states, extrapolated to no smearing. In those the program solves a few k-points and interpolates to the rest, which isn't its default, and the search's trials take a coarser mesh. The other cells' meshes are about as dense. The other methods are such single points on r²SCAN+rVV10's lowest structures, scaled to their own volume of CoSi2: rev-vdW-DF2 (390 eV, lengths × 1.0081) and RPBE+D4 (390 eV, lengths × 0.994). Neighbours are an element's atoms up to 1.25 times as far as its nearest. A segregation energy is a form's energy less that of the guest's lowest form in the perfect crystal, so a negative one means that the interface binds it. Whether the guest would dissolve or precipitate isn't tested.", "known_errors": "In our tests on 6 cases at interfaces, twice the area moved the lowest segregation energy by 0.04 eV on average (8% of the mean size, and at most 0.11 eV), and the change in the work of separation by 0.07 eV on average (8% of the mean size, and at most 0.18 eV). Harder searches on other potentials found a form over 0.05 eV lower, in the bulk or at the interface, in none of 20 random cases, and on the faces in 4 of 20. None of those tests had a compound wire or SiO2. ", "lab_check": "Too few measurements could be compared to pass or fail our segregation energies at interfaces. Against the only one, a loosely measured enthalpy at Al's interface with Al₂O₃, r²SCAN bound the guest too weakly, by 57% of the measured size.", "clean_interface": {"method": "r²SCAN+rVV10", "surface_cells_of_wire_and_partner": [3, 7], "angle_between_their_shortest_lattice_vectors_deg": 10.9, "wire_strain_percent": 0, "partner_principal_strains_percent": [0.1, 0.1], "wire_thickness_A": 13.9, "partner_thickness_A": 6.7, "wire_atoms_in_a_full_layer": 27, "wire_atoms_added_at_the_interface": 0, "wires_outer_layers": [{"atoms": 27, "spacing_from_the_partners_first_layer_A": 4.1}], "pairs_across_the_interface": {"Co-C": {"shortest_A": 4.15}, "Si-C": {"shortest_A": 3.4}}, "a_layer_of_the_wire": "It has 3 planes, over which its values are means. The outermost plane is 3.41 Å from the partner's first layer.", "work_of_separation_J_m2": 0.4, "work_of_parting_one_layer_within_the_wire_J_m2": 3.67, "found_by": "learned potentials' searches over translations and the number of the wire's formula units, with the lowest forms relaxed in r²SCAN+rVV10. The orientation and termination were chosen, and the interface was kept sharp."}, "in_the_perfect_crystal": [{"form": "in place of Si", "r²SCAN+rVV10": {"site_without_the_guest": {"neighbours": "4 Co at a mean 2.30 Å and 6 Si at a mean 2.65 Å", "Voronoi_volume_A3": 13.4}, "guest_off_that_site_A": 0.49, "guest_to_neighbours_A": {"Co": [1.98, 2.1, 2.11, 2.11], "Si": [2.33, 2.33, 2.33]}, "guest_Voronoi_volume_A3": 10.9, "largest_move_of_the_host_A": 0.45, "guest_Bader_charge_e": -0.28}}], "at_the_interface": [{"form": "in place of Si, 4.6 Å from the plane", "such_places_per_nm2": 8.2, "r²SCAN+rVV10": {"site_without_the_guest": {"neighbours": "4 Co at a mean 2.29 Å and 6 Si at a mean 2.65 Å", "Voronoi_volume_A3": 13.4}, "guest_off_that_site_A": 0.56, "guest_to_neighbours_A": {"Co": [1.99, 2.0, 2.11, 2.11], "Si": [2.26, 2.26, 2.32]}, "guest_Voronoi_volume_A3": 10.4, "largest_move_of_the_host_A": 0.73, "guest_Bader_charge_e": -0.33, "segregation_energy_eV": -0.65}}, {"form": "in place of Si, 2.4 Å from the plane", "such_places_per_nm2": 2.73, "r²SCAN+rVV10": {"site_without_the_guest": {"neighbours": "3 Co at a mean 2.26 Å and 3 Si at a mean 2.59 Å", "Voronoi_volume_A3": 19.1}, "guest_off_that_site_A": 0.64, "guest_to_neighbours_A": {"Co": [2.05, 2.05, 2.05], "Si": [2.3, 2.3, 2.31]}, "guest_Voronoi_volume_A3": 15.1, "largest_move_of_the_host_A": 0.14, "guest_Bader_charge_e": -0.36, "segregation_energy_eV": -0.56}}, {"form": "in place of Si, 2.3 Å from the plane (the roomiest site)", "such_places_per_nm2": 2.73, "r²SCAN+rVV10": {"site_without_the_guest": {"neighbours": "3 Co at a mean 2.26 Å and 3 Si at a mean 2.59 Å", "Voronoi_volume_A3": 19.4}, "guest_off_that_site_A": 0.64, "guest_to_neighbours_A": {"Co": [2.05, 2.05, 2.05], "Si": [2.3, 2.31, 2.31]}, "guest_Voronoi_volume_A3": 15.3, "largest_move_of_the_host_A": 0.14, "guest_Bader_charge_e": -0.36, "segregation_energy_eV": -0.56}}, {"form": "in place of Si, 2.4 Å from the plane", "such_places_per_nm2": 2.73, "r²SCAN+rVV10": {"site_without_the_guest": {"neighbours": "3 Co at a mean 2.27 Å and 3 Si at a mean 2.59 Å", "Voronoi_volume_A3": 19.3}, "guest_off_that_site_A": 0.64, "guest_to_neighbours_A": {"Co": [2.05, 2.05, 2.05], "Si": [2.3, 2.31, 2.31]}, "guest_Voronoi_volume_A3": 15.1, "largest_move_of_the_host_A": 0.13, "guest_Bader_charge_e": -0.36, "segregation_energy_eV": -0.54}}, {"form": "in place of Si, 2.1 Å from the plane (the tightest site)", "such_places_per_nm2": 8.2, "r²SCAN+rVV10": {"site_without_the_guest": {"neighbours": "4 Co at a mean 2.30 Å and 6 Si at a mean 2.62 Å", "Voronoi_volume_A3": 13.1}, "guest_off_that_site_A": 1.0, "guest_to_neighbours_A": {"Co": [2.08, 2.08, 2.08], "Si": [2.2, 2.21, 2.21]}, "guest_Voronoi_volume_A3": 12.9, "largest_move_of_the_host_A": 0.3, "guest_Bader_charge_e": -0.5, "segregation_energy_eV": -0.45}}], "lowest_form": {"segregation_energy_eV": {"r²SCAN+rVV10": -0.65, "rev-vdW-DF2": -0.51, "RPBE+D4": -0.5}, "agreement": "The methods agree on the sign. In r²SCAN+rVV10, rev-vdW-DF2 and RPBE+D4 the interface binds the guest. They span 0.15 eV, or 23% of the largest."}, "structure": {"about": "The lowest form at the interface, relaxed in r²SCAN+rVV10, in Å, from the guest outwards. The interface is normal to z.", "cell": [[5.63, 9.751, 0.0], [-11.259, 0.0, 0.0], [0.0, 0.0, 20.642]], "atoms": "B 0.00 0.00 0.00; Co 0.00 -1.89 -0.62; Co 0.00 0.62 1.90; Co -1.53 1.43 -0.26; Co 1.53 1.43 -0.26; Si -1.80 -0.64 -1.20; Si 1.80 -0.64 -1.20; Si 0.00 -1.64 1.64; Si 0.00 2.77 -1.25; Si 1.95 1.71 1.95; Si -1.95 1.71 1.95; Si 0.01 -1.73 -2.87; Si 1.89 -2.84 0.24; Si -1.89 -2.84 0.24; Si -1.79 -0.52 3.03; Si 1.79 -0.52 3.03; Si -1.83 1.52 -2.68; Si 1.84 1.52 -2.68; Si -3.71 0.48 0.31; Si 3.71 0.48 0.31; Co -1.86 -0.62 -3.50; Co 1.89 -0.62 -3.50; Co -3.73 -1.66 -0.48; Co 1.84 -2.68 2.52; Co 3.73 -1.66 -0.48; Co -1.85 -2.68 2.52; Si 0.00 2.72 3.15; Si -1.83 3.73 0.34; Si 1.84 3.73 0.34; Si 0.00 -4.04 -1.22; Si 0.01 0.47 -4.29; Co 0.01 2.63 -3.49; Si -3.76 -1.62 1.82; Si 3.76 -1.62 1.82; Si -3.64 2.55 -1.14; Si 3.64 2.55 -1.14; Co 3.74 0.56 2.60; Co -3.74 0.56 2.60; Co 0.00 4.86 -0.46; Si 0.00 -3.77 3.19; Si -3.74 -1.71 -2.78; Si 3.76 -1.71 -2.78; Co 1.88 3.83 2.64; Co -1.88 3.83 2.64; Co 0.01 -3.91 -3.52; Si -1.87 -2.80 -4.29; Si 1.89 -2.80 -4.29; Si -3.75 -3.85 -1.20; Si 0.01 4.82 -2.77; Co -3.71 2.58 -3.44; Co 3.73 2.58 -3.44; Si -3.74 0.45 -4.28; Si 3.78 2.73 3.28; Si -3.78 2.73 3.28; Si 3.76 0.45 -4.28; Si -5.63 -0.61 -1.20; Co 5.63 1.55 -0.45; Si -1.86 3.69 -4.28; Si 1.89 3.70 -4.28; Co 3.71 4.71 -0.47; Si -1.87 -0.64 -5.80; Si 1.89 -0.64 -5.80; Si 5.63 1.61 1.86; Si -3.72 -3.74 3.24; Si -5.63 -2.73 0.31; Si 0.01 2.61 -5.80; Si 3.75 4.87 1.83; Co -3.73 -3.88 -3.50; Si 5.64 1.52 -2.76; Si -5.63 -0.53 3.26; Co 0.01 0.45 -6.56; C -0.56 -0.25 6.61; Co -5.62 -0.64 -3.50; C 0.78 0.21 6.61; Si 3.76 4.77 -2.77; Si 5.63 3.71 0.32; Co -5.63 -2.69 2.60; C -1.64 0.67 6.61; C -0.83 -1.65 6.62; C 1.05 1.60 6.61; C 1.85 -0.72 6.62; Si 0.01 -3.89 -5.80; C -1.37 2.07 6.62; C -0.03 2.53 6.62; C 0.24 -2.58 6.62; C 1.58 -2.11 6.63; C -2.98 0.21 6.63; Co 5.63 3.81 2.60; C -2.17 -2.11 6.63; C 2.39 2.07 6.63; C 3.19 -0.25 6.63; Co -1.87 -2.80 -6.56; Si -3.74 2.61 -5.80; Co 1.89 -2.80 -6.56; Si 3.76 2.61 -5.80; Si 0.01 -1.72 -7.22; C -3.24 -1.18 6.63; Co -3.74 0.45 -6.56; C 3.46 1.14 6.64; Co 3.76 0.45 -6.56; Si -5.62 -2.80 -4.28; Si -1.87 1.53 -7.22; Si 1.89 1.53 -7.22; Si -5.63 -4.84 1.85; C -2.44 3.00 6.64; C 0.24 3.93 6.64; C -0.03 -3.97 6.63; Co -1.86 3.70 -6.56; Co 1.89 3.70 -6.56; C 2.65 -3.04 6.64; C -4.05 1.14 6.64; C -2.44 -3.50 6.64; Si -3.74 -3.89 -5.80; C 2.65 3.46 6.64; Si 5.64 3.65 -4.26; C 4.26 -1.18 6.64; C -3.78 2.53 6.64; C -1.37 -4.43 6.64; Si -5.62 -0.64 -5.80; C 1.58 4.39 6.64; C 3.99 -2.58 6.64; C -4.58 -1.65 6.64; C -2.17 4.39 6.64; C -0.83 4.85 6.64; Si -3.74 -1.72 -7.22; Si 3.76 -1.72 -7.22; C 2.39 -4.43 6.64; C 4.80 1.60 6.64; Si -7.51 -3.85 -1.21; C -3.78 -3.97 6.65; Si 0.01 4.78 -7.22; C 3.99 3.92 6.64; C -5.66 -0.72 6.64; C -4.85 -3.04 6.65; C 5.07 3.00 6.65; C 5.87 0.68 6.64; Co 7.55 4.71 -0.47; Si -7.54 -3.74 3.24; Co -5.62 -2.80 -6.56; Si 7.51 4.87 1.83; Co -7.50 -3.88 -3.50; Si 5.64 1.53 -7.22; Si 7.52 4.77 -2.77; Co 5.64 3.70 -6.56; Si 3.76 4.78 -7.22; C -6.19 -3.50 6.64; C 6.41 3.46 6.65; C 0.82 0.29 10.01; C 0.55 -1.10 10.02; C -0.26 1.22 10.02; C -0.79 -1.56 10.02; C -1.60 0.76 10.02; C -1.87 -0.64 10.02; Si -7.50 -3.89 -5.80; C 2.16 0.76 10.02; C 1.62 -2.03 10.01; C 0.01 2.61 10.02; C -1.06 -2.96 10.02; C -2.67 1.69 10.02; C 3.23 -0.17 10.01; C 2.42 2.15 10.02; C 2.96 -1.56 10.02; C 1.35 3.08 10.02; C -3.21 -1.10 10.02; C 6.68 4.85 6.64; C 1.35 -3.42 10.02; C -1.06 3.54 10.02; C 0.01 -3.89 10.02; C -2.40 3.08 10.01; C -2.40 -3.42 10.01; C -4.01 1.22 10.01; C -3.47 -2.49 10.02; C -4.28 -0.17 10.02; C 4.57 0.29 10.02; C 3.76 2.61 10.02; C 1.62 4.47 10.01; C 4.03 -2.49 10.02; C 2.42 -4.35 10.02; C 4.84 1.69 10.02; C -2.67 -4.81 10.02; Si 7.52 4.78 -7.22; C -4.81 -2.96 10.01; C -5.62 -0.64 10.02; C 4.03 4.01 10.02; C -5.89 -2.03 10.02; C 6.18 2.15 10.02; C -5.08 -4.35 10.02; C 5.37 4.47 10.02; C 6.45 3.54 10.01; C -6.42 -4.81 10.02; C -7.50 -3.89 10.02; C 7.79 4.01 10.02"}, "run_times": ["r²SCAN+rVV10 stresses of the perfect crystal, for its lattice, in the DFT code (3 atoms): 8 s on 16 vCPUs (AMD EPYC).", "relaxations with the learned potential PET-MAD, which propose the guest's sites, 2 runs (96 to 192 atoms): 88 to 373 s each on 16 vCPUs (AMD EPYC).", "r²SCAN+rVV10 relaxation, 14 runs (96 to 192 atoms): 94 to 3,566 s each on 8 vCPUs (AMD EPYC, Intel Xeon).", "r²SCAN+rVV10 single point, with a search for lower electronic states, in the DFT code, 2 runs (96 atoms): 451 to 682 s each on 8 vCPUs (AMD EPYC, Intel Xeon).", "rev-vdW-DF2 stresses of the perfect crystal, for its lattice, in the DFT code (3 atoms): 11 s on 16 vCPUs (AMD EPYC).", "rev-vdW-DF2 single point, with a search for lower electronic states, in the DFT code, 2 runs (96 atoms): 260 to 304 s each on 8 vCPUs (AMD EPYC, Intel Xeon).", "RPBE+D4 stresses of the perfect crystal, for its lattice, in the DFT code (3 atoms): 8 s on 16 vCPUs (AMD EPYC).", "RPBE+D4 single point, with a search for lower electronic states, in the DFT code, 2 runs (96 atoms): 134 to 206 s each on 8 vCPUs (AMD EPYC).", "r²SCAN+rVV10 single point, with a search for lower electronic states, in the DFT code (192 atoms): 673 s on 16 vCPUs (AMD EPYC).", "r²SCAN+rVV10 single point, with a search for lower electronic states, in the DFT code, 5 runs (192 atoms): 36 to 42 s each on one H100.", "rev-vdW-DF2 single point, with a search for lower electronic states, in the DFT code (192 atoms): 22 s on one H100.", "rev-vdW-DF2 single point, with a search for lower electronic states, in the DFT code (192 atoms): 21 s on one H200.", "RPBE+D4 single point, with a search for lower electronic states, in the DFT code (192 atoms): 21 s on one H100.", "RPBE+D4 single point, with a search for lower electronic states, in the DFT code (192 atoms): 26 s on one H200."]}